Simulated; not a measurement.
{"formula": "Y8RuAu2", "space_group": "C2/m", "property": "Bader charges", "method": {"name": "r²SCAN, with Bader's analysis of the density", "program": "our DFT code", "known_error": "In our tests on over 100 crystals, our DFT code's and VASP's mean charges of an element differed by 0.01 e in the median, and by about 0.3 e at most, in perchlorates, where our DFT code's match a calculation with all the electrons."}, "notes": ["Sites are numbered by element in the order of the structure's list, and are given only where an element's atoms differ by 0.05 e or more.", "A Bader charge is not an oxidation state: in a salt it's usually smaller, and in an alloy it also counts how the atoms share the space.", "Our own script averages the atoms' charges, and gives any maximum of the density on a bond between two like atoms of a non-metal or metalloid to those atoms.", "Electrons between the atoms, as in an electride, count as an atom's unless the density has a maximum there.", "The values leave out spin–orbit coupling."], "caution": "The crystal's structure or ground state is in some doubt; see the notes after the results.", "structure": {"cell": {"a": 17.429, "b": 5.161, "c": 6.818, "beta": 107.22}, "sites": [["Y", "4i", 0.0902, 0, 0.4341], ["Y", "4i", 0.1616, 0, 0.9656], ["Y", "4i", 0.3004, 0, 0.6909], ["Y", "4i", 0.4697, 0, 0.2054], ["Ru", "2a", 0, 0, 0], ["Au", "4i", 0.3139, 0, 0.2842]], "relaxed_in": "r²SCAN", "starting_structure": "a calculated one from the Alexandria database"}, "values": {"mean_charges_e": {"Y": 1.22, "Ru": -3.66, "Au": -3.05}, "charges_of_unlike_sites_e": {"Y1": 0.98, "Y2": 1.39, "Y3": 1.29, "Y4": 1.22}, "mean_basin_volumes_Å3": {"Y": 20.4, "Ru": 45.4, "Au": 42.1}}, "ground_state": {"method": "r²SCAN", "program": "our DFT code", "energy_above_hull_meV_per_atom": 43, "magnetic_order": "ferromagnetic", "kind_of_order_is_decided_in_this_method": false}, "notes_on_the_results": {"notes": ["The remaining notes are on the crystal's structure and ground state.", "The magnetic order is undecided, since a rougher run with opposed spins, which are slight within the atomic spheres, ended near or below parallel spins and wasn't followed up. DFT often gives a metal weak moments that the real one lacks, so this one's may not be real."]}, "run_times": {"this_property": ["Our DFT code, r²SCAN single point with Bader charges (11 atoms, 320 k-points, spin-polarised): 58 s on 16 vCPUs (AMD EPYC)."]}}